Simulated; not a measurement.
{"formula": "NaFeCl3", "space_group": "P2_1/m", "property": "magnetic ordering temperature, exchange couplings and magnons", "method": {"name": "r²SCAN+U+rVV10 (U = 2.5 eV on Fe) fit to collinear orders' energies, with a classical Monte Carlo", "program": "The DFT code and UppASD 6.0.2", "known_error": "On oxides and fluorides with a U it was mostly too low, and came within a quarter of the measured ordering temperature for 7 of 9 in our first test but only 1 of 11 in a second, where it gave 0.1 to 2 times the measured one, and it was far too high for a ferromagnetic iodide."}, "notes": ["These values belong to the calculated collinear order, which may well not be the real one, and another order would have others.", "The couplings are from the energies of collinear orders, with the relaxed crystal held. 15 runs were made, in cells of up to 20 atoms. The k-meshes have 24 to 48 points.", "The magnons are from linear spin-wave theory without anisotropy.", "The Curie–Weiss temperature is much rougher than an ordering temperature, and can have the wrong sign where couplings compete.", "A coupling's neighbours are the number of such pairs that an atom of its first site has, on average.", "The model lacks the coupling between spins two steps apart along a row of neighbours that repeats every 3.76 Å. Where other fits of ours had such a coupling, it made 23 of 149 otherwise stable orders unstable, so a spiral isn't ruled out for the crystal.", "With the same couplings, quantum spins S would have mean-field and Curie–Weiss temperatures (S + 1)/S times as large as these classical ones.", "With a U the couplings and magnons may still be too strong. Classical spins order too low, which can hide that in the temperature.", "The remaining notes are on the crystal's structure and ground state.", "In our tests on five chlorides and bromides, the gap in r²SCAN with a U was up to 1.5 eV too narrow.", "r²SCAN+U+rVV10 can choose the wrong magnetic order, or give one to a crystal that really has none."], "caution": "Some of these results are doubtful; see the notes after them.", "structure": {"cell": {"a": 6.912, "b": 3.764, "c": 8.876, "beta": 103.04}, "sites": [["Na", "2e", 0.2224, 0.25, 0.4486], ["Fe", "2e", 0.3579, 0.25, 0.84], ["Cl", "2e", 0.0251, 0.25, 0.6955], ["Cl", "2e", 0.5579, 0.25, 0.3341], ["Cl", "2e", 0.7024, 0.25, 0.9857]], "relaxed_in": "r²SCAN+U+rVV10 (U = 2.5 eV on Fe)", "starting_structure": "a calculated one from the Alexandria database"}, "values": {"neel_temperature_K": 11, "mean_field_temperature_K": 27, "curie_weiss_temperature_K": 23, "model_keeps_the_order": true, "magnon_bandwidth_meV": 5.6, "fastest_magnon_speed_km_per_s": 0.43, "slowest_magnon_speed_km_per_s": 0.07, "mean_spins_with_what_they_induce_μB": {"Fe": 4.0}, "chief_couplings": [{"pair": "Fe–Fe", "distance_Å": 3.6, "neighbours": 2, "spins": "parallel", "J_meV": 1.38}, {"pair": "Fe–Fe", "distance_Å": 3.76, "neighbours": 2, "spins": "parallel", "J_meV": 1.93}, {"pair": "Fe–Fe", "distance_Å": 6.51, "neighbours": 2, "spins": "parallel", "J_meV": -0.04}, {"pair": "Fe–Fe", "distance_Å": 7.01, "neighbours": 2, "spins": "opposed", "J_meV": -0.14}, {"pair": "Fe–Fe", "distance_Å": 7.14, "neighbours": 2, "spins": "opposed", "J_meV": -0.1}]}, "ground_state": {"method": "r²SCAN+U+rVV10", "program": "dft", "energy_above_hull_meV_per_atom": 27, "magnetic_order": "antiferromagnetic", "kind_of_order_is_decided_in_this_method": false}, "notes_on_the_results": {"notes": ["They are fitted to E = −Σ J e·e over pairs of unit vectors, so a positive J favours parallel spins. There are 6 couplings, out to 7.1 Å, which take in those of longer bonds. Of the couplings, 1 is too small to tell from none, and taken as none. The fit has no separate term for one bond within that reach, at 6.43 Å, so its coupling is either missing or taken in by others. The fit misses the energies by 0.04 meV per spin, where those energies span 5.5 meV per spin.", "All of one atom's couplings add up to: Fe +7.03 meV. In such a sum each counts as positive where it favours this order. In the model, parallel spins lie 0.49 meV per spin above this order, with the structure held.", "In the model this order is stable against every small turn, so no spiral, canting or other order lies lower.", "In one direction its order has next to no stiffness, since its layers or chains are hardly coupled or since couplings cancel, and a lone layer or chain of such spins never quite orders. So the Monte Carlo's figure is only an estimate: the temperature at which the order spreads across the finite sample that was simulated, or across one of its layers. Whether and where the real crystal orders would depend on its anisotropy and on quantum fluctuations, which are left out.", "The remaining notes are on the crystal's structure and ground state.", "The crystal's relaxation moved far from the starting structure.", "The crystal's relaxation began in space group P-1 with 10 atoms in the primitive cell, and ended within 0.03 Å of the higher symmetry of space group P2_1/m.", "Another structure of this formula, one built by analogy in space group R-3, lies 13 meV per atom below the crystal.", "The magnetic order is undecided, since the lowest states are too close to rank with confidence."]}, "run_times": {"this_property": ["r²SCAN+U+rVV10 single point, 15 runs (spin-polarised): from 8 s (10 atoms, 48 k-points) to 25 s (20 atoms, 24 k-points) on 16 vCPUs, summing to 3.7 min.", "UppASD, classical Heisenberg Monte Carlo temperature scan with the model's ground state and spin waves (4 spins and 20 couplings per cell, supercells of some thousands of spins): 31 s on 16 vCPUs (AMD EPYC).", "Together these used 67 vCPU-minutes."]}}